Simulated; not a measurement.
{"formula": "ZrSiAs", "space_group": "Pnma", "property": "optical response and colour of a metal", "method": {"name": "r²SCAN", "program": "dft", "known_error": "In our tests on 21 metals, its reflectance near 633 nm missed the measured one by 4 percentage points in the median, but by 19 to 28 in copper, TiN and AuAl₂, and in an earlier test by 38 in VN."}, "notes": ["The spectrum is that of independent particles, without local fields or spin–orbit coupling. The free electrons' damping isn't calculated, but taken as 0.1 eV. The transitions between bands are smeared by 0.1 eV, and their lifetimes, which would smooth peaks and dips, are left out.", "A reflectance is a flat surface's at normal incidence, and the colour is that of its mirror reflection in daylight. They and ε are means over polarisations. The film is free-standing and has that mean ε, and the sunlight is AM1.5G. The sphere is far smaller than the wavelength, and a value for a range is a mean over photon energy.", "The lowest plasmon is taken as the first energy at which ε₁ rises through zero with an ε₂ under 2, or under 5 if that zero is sharp. The strongest peak of energy loss can lie far higher. Over 8 eV ε₁ often grazes zero, so the plasmon can be many eV wide, and another zero could have counted. Its energy hasn't been tested against measurement."], "caution": "The crystal's structure or ground state is in some doubt; see the notes after the results.", "values": {"unscreened_plasma_energy_of_free_electrons_eV": 3.41, "least_unscreened_plasma_energy_over_polarisations_eV": 2.42, "polarisation_of_plasmon_and_onset": "along a", "lowest_plasmon_eV": 18.55, "interband_onset_eV": null, "reflectance_percent": {"450 nm": 49, "550 nm": 47, "633 nm": 45, "650 nm": 45}, "permittivity_at_633_nm": {"ε1": 15, "ε2": 15}, "interband_ε2": {"0.5 eV": 23, "0.75 eV": 19, "1 eV": 16, "1.25 eV": 12, "1.5 eV": 14, "2 eV": 15, "3 eV": 21, "5 eV": 15}, "colour_CIELAB": {"L*": 74, "a*": 1, "b*": -2, "C*": 2}, "sunlight_absorbed_by_an_opaque_piece_percent": 53, "daylight_through_a_10_nm_film_percent": 24, "width_of_hyperbolic_range_eV": 0.0, "absorption_of_a_small_sphere_in_water_um2_per_um3": {"400 to 700 nm": 8.2, "700 to 1350 nm": 4.6}, "mean_interband_ε2_from_800_to_2500_nm": 16}, "structure": {"cell": {"a": 6.49, "b": 3.588, "c": 9.357}, "sites": [["Zr", "4c", 0.2211, 0.25, 0.159], ["Si", "4c", 0.1152, 0.25, 0.4586], ["As", "4c", 0.1222, 0.25, 0.8561]], "relaxed_in": "r²SCAN", "starting_structure": "a calculated one from the Alexandria database"}, "ground_state": {"method": "r²SCAN", "program": "dft", "energy_above_hull_meV_per_atom": 91, "magnetic_order": "none"}, "notes_on_the_results": {"notes": ["The free electrons' plasma energy is 3.41 eV (4.0 along a, 3.6 along b and 2.4 along c). The plasmon is given for light polarised along a, where the crystal conducts best. That polarisation's ε₁ first rises through zero at 0.77 eV, but with an ε₂ of 23 that is too damped to count as a plasmon. The lowest zero that is sharp, or has little loss, is the plasmon at 18.55 eV.", "Up to 8 eV, the mean ε₂ of the transitions between bands has a local peak of 21 at 2.9 eV. For light polarised along a, the ε₂ of the transitions between bands is already over 1 at 0.3 eV, the lowest energy that is looked at, so no onset is given. A clear window, in which it stays under 1 just above the plasmon, is looked for only where the plasmon lies under 5 eV.", "At 633 nm, depending on the polarisation, it reflects 45% along a, 44% along b and 46% along c, a contrast of 2 points.", "The absorption of a small sphere of it in water has no strong, clear peak between 0.5 and 5 eV, but rises to 34 μm² per μm³ by 5 eV. The sphere's plasmon needs ε₁ near −3.5 and a small ε₂.", "From 4.15 eV to 5.13 eV, ε₁ is negative for one polarisation and positive for another, and that is the widest of several such stretches. But to count as hyperbolic it has to be larger in size than ε₂ in both, and no such range is 0.05 eV wide. Within that stretch it comes nearest at 4.96 eV, where ε is −3.2 + 14i along a, −4.8 + 16i along b and 1.5 + 15i along c.", "The remaining notes are on the crystal's structure and ground state.", "Another structure of this formula, one from Alexandria in space group P4/nmm, lies 26 meV per atom below the crystal."]}, "run_times": {"this_property": ["r²SCAN single point with independent-particle optics (12 atoms, 270 k-points, 135-point k-mesh for the optics, 148 bands, k·p interpolation between the k-points): 88 s on 4 vCPUs (AMD EPYC)."]}}